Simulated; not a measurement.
{"formula": "K2Cu2CrTe4", "space_group": "C2/m", "property": "plasma frequency and Fermi velocity", "method": {"name": "r²SCAN+rVV10", "program": "The DFT code and BoltzTraP2 26.3.1", "known_error": "In our tests on 28 metals, its plasma frequencies missed the measured ones by 13% in the median and were mostly too high, most of all in the magnets Fe and FeSn, at 1.7 and 2.6 times the measured."}, "notes": ["BoltzTraP2 interpolated the bands from 2378 irreducible k-points. The sums over the Fermi surface are at 300 K, without spin–orbit coupling. The plasma frequency is Drude's, unscreened. All electrons are taken to have one mean free path λ, which isn't calculated. Correlations that make electrons heavier are left out.", "These are the figures of the magnetic order that is given, and can change much with that order.", "The remaining notes are on the crystal's structure and ground state.", "r²SCAN+rVV10 can give a metal moments that are too large, or that the real one lacks, and can choose the wrong order."], "caution": "The crystal's structure or ground state is in some doubt; see the notes after the results.", "values": {"plasma_frequency_eV": 2.22, "rms_fermi_velocity_1e5_m_per_s": 4.36, "resistivity_times_mean_free_path_1e-16_ohm_m2": 44.6, "lowest_plasma_frequency_eV": 0.21, "highest_plasma_frequency_eV": 2.99, "resistivity_times_mean_free_path_along_best_axis_1e-16_ohm_m2": 26.5, "resistivity_times_mean_free_path_along_worst_axis_1e-16_ohm_m2": null}, "structure": {"cell": {"a": 15.423, "b": 4.052, "c": 8.172, "beta": 110.09}, "sites": [["K", "4i", 0.1307, 0, 0.5636], ["Cu", "4i", 0.3057, 0, 0.0131], ["Cr", "2a", 0, 0, 0], ["Te", "4i", 0.1907, 0, 0.1833], ["Te", "4i", 0.4807, 0, 0.2163]], "relaxed_in": "r²SCAN+rVV10", "starting_structure": "a calculated one from the Alexandria database"}, "ground_state": {"method": "r²SCAN+rVV10", "program": "dft", "energy_above_hull_meV_per_atom": 5, "magnetic_order": "antiferromagnetic", "kind_of_order_is_decided_in_this_method": false}, "notes_on_the_results": {"notes": ["The plasma frequency is 2.99 eV along b, 2.40 along a and 0.21 normal to the ab plane, with a root mean square of 2.22. On their own k-mesh, these sums have 0.26 states per eV and atom at the Fermi level.", "The resistivity times λ is 26.5 × 10⁻¹⁶ Ω m² along b, 34.0 along a and 4600 normal to the ab plane, with a harmonic mean of 44.6. A product of over 999 isn't given as a value, since it is only rough, and the k-mesh's noise can make it far too low.", "The remaining notes are on the crystal's structure and ground state.", "The magnetic order is undecided, since the lowest states are too close to rank with confidence."]}, "run_times": {"this_property": ["r²SCAN+rVV10 single point with band energies, 16 runs (18 atoms, 240 k-points, spin-polarised): from 95 s (bands at 64 k-points) to 5.5 min (bands at 396 k-points) on 16 vCPUs, summing to 49 min.", "BoltzTraP2, band interpolation and Boltzmann transport, 5 runs (18 atoms, 16 bands): from 2 s (64 irreducible k-points) to 39 s (2,378 irreducible k-points) on 4 vCPUs, summing to 51 s.", "Together these used 13 vCPU-hours."]}}